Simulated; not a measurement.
{"formula": "Cu2CoF8", "space_group": "P-1", "property": "relaxed structure and formation energy", "method": {"name": "r²SCAN+U+rVV10 (U = 2.3 eV on Co)", "program": "dft", "known_error": "On oxides and halides with a U in our tests, it missed measured formation enthalpies by 0.03 eV per atom and volumes by 2% on average; but in 131 F-rich crystals, r²SCAN+rVV10, mostly without a U, made every volume smaller than the measured one, by 6% on average. Its competing phases and elements may have used any of our builds. Put on one zero, their energies agreed within 0.13 meV per atom in nine of ten, but about one magnetic run in fifty ended in another state."}, "notes": ["A learned potential took the relaxation's first steps, and DFT finished it. No distortion of lower symmetry was looked for, except any that an order of spins or orbitals brings, so the crystal may be unstable against one.", "The hull is built from a list of measured and predicted phases of these elements, in the same method. Most of those were relaxed by a learned potential and then loosely by DFT, which in a few left the potential's cell as it was.", "The energies of the metals with a U, and of O₂, F₂ and Cl₂, each have a shift that is fitted to measured formation enthalpies.", "In our tests on fluorides of Cr and Co, the method favoured the metal's higher valence by about 0.2 eV per metal atom, which bears on the energy above the hull.", "A label such as F1 counts that element's sites, in the structure's order.", "The formation energy is relative to fcc Cu, Co's fitted energy and F₂'s fitted energy.", "Our list of phases has no other structure of this formula, so none was compared.", "Its gap is called direct or indirect in the zone of the magnetic cell, which is twice as large as the crystal's primitive cell and folds its bands.", "r²SCAN+U+rVV10 can choose the wrong magnetic order, or give one to a crystal that really has none.", "With a U, an order of the d orbitals can distort a crystal far more than it really does."], "caution": "Some of these results are doubtful; see the notes after them.", "structure": {"cell": {"a": 4.78, "b": 5.124, "c": 5.426, "alpha": 88.77, "beta": 76.38, "gamma": 84.8}, "sites": [["Cu", "2i", 0.4795, 0.2718, 0.3601], ["Co", "1a", 0, 0, 0], ["F", "2i", 0.2223, 0.1422, 0.1892], ["F", "2i", 0.2455, 0.6786, 0.9607], ["F", "2i", 0.271, 0.6042, 0.4588], ["F", "2i", 0.2868, 0.0791, 0.6803]], "relaxed_in": "r²SCAN+U+rVV10 (U = 2.3 eV on Co)", "before_relaxation": {"source": "a calculated one from the Alexandria database", "space_group": "C2/m", "cell": {"a": 7.764, "b": 7.593, "c": 4.868, "beta": 102.15}, "sites": [["Cu", "4i", 0.311, 0, 0.5068], ["Co", "2a", 0, 0, 0], ["F", "4i", 0.1927, 0, 0.7912], ["F", "4i", 0.458, 0, 0.2522], ["F", "8j", 0.1258, 0.1604, 0.2461]]}}, "values": {"formation_energy_eV_per_atom": -1.817, "energy_above_hull_meV_per_atom": 62, "band_gap_eV": 0.31, "gap_is_direct": true, "least_direct_gap_eV": 0.31, "density_g_per_cm3": 4.36, "volume_Å3_per_atom": 11.69, "magnetic_order": "antiferromagnetic", "kind_of_order_is_decided_in_this_method": true, "net_moment_μB_per_formula_unit": 0.0, "dimensions_of_bonding": 3, "is_polar": false, "nearest_neighbours_Å": {"Co–F": 1.84, "Cu–F": 1.87}, "neighbours": {"Cu": "6 F at 1.87 to 2.04 Å [CuF₆ octahedron, angles 78 to 107°]", "Co": "6 F (2 at 1.84, 2 at 1.92 and 2 at 2.00 Å) [CoF₆ octahedron, angles 80 to 100°]", "F1": "1 Co at 1.84 Å and 1 Cu at 1.88 Å (Co–F–Cu 175°)", "F2": "1 Co at 1.92 Å and 1 Cu at 1.95 Å (Co–F–Cu 103°)", "F3": "2 Cu at 1.87 and 1.91 Å (98° apart)", "F4": "1 Co at 2.00 Å and 2 Cu at 2.02 and 2.04 Å"}, "shortest_distances_of_other_pairs_Å": {"Cu–Cu": 2.86, "Cu–Co": 3.02}, "lowest_mixture_of_other_formulas": [{"formula": "CoF3", "space_group": "C2/c", "share_of_atoms": 0.364, "formation_energy_eV_per_atom": -2.114}, {"formula": "CuF3", "space_group": "R-3c", "share_of_atoms": 0.364, "formation_energy_eV_per_atom": -1.676, "structure_is_from": "our own calculations"}, {"formula": "CuF2", "space_group": "P2_1/c", "share_of_atoms": 0.273, "formation_energy_eV_per_atom": -1.835, "structure_is_from": "the Materials Project"}], "energy_above_that_mixture_meV_per_atom": 62}, "notes_on_the_results": {"notes": ["The crystal's relaxation began in space group C2/m with 11 atoms in the primitive cell, and didn't keep that symmetry.", "Through its 6 F, Cu shares edges with 2 Cu and 1 Co, and corners with 2 Co. Through its 6 F, Co shares edges with 2 Cu, and corners with 4 Cu.", "Occupations of the d shells' natural orbitals, out of 1 for each spin, with U = 2.3 eV on Co: Co, majority 1.00 × 3, 0.99, 0.98 and minority 0.99, 0.31, 0.19, 0.14, 0.11.", "The electrons with a U may settle in several states, and this is the lowest that a search found in this cell. The orbitals with a U have less symmetry than the starting structure, and the atoms were free to follow.", "The crystal has moments on Cu, which has no U, and in our tests on such compounds the gap in r²SCAN+U+rVV10 was typically a third of HSE06's."]}, "run_times": {"relaxation_and_ground_state": ["The learned potential PET-OMat, first guess at the structure, which DFT may not use (11 atoms): 11 s on 4 vCPUs (AMD EPYC).", "r²SCAN+U+rVV10 single point, 7 runs (11 atoms): from 12 s (144 k-points, light settings) to 22 s (72 k-points, spin-polarised) on 4 vCPUs (AMD EPYC), summing to 2.0 min.", "r²SCAN+U+rVV10 single point, 54 runs (spin-polarised): from 8 s (22 atoms, 24 k-points, light settings) to 49 s (22 atoms, 160 k-points) on 16 vCPUs (AMD EPYC), summing to 16 min.", "r²SCAN+U+rVV10 search for the lowest filling of the orbitals, 4 runs (spin-polarised, light settings): from 38 s (22 atoms, 12 k-points) to 3.9 min (11 atoms, 3×3×3 k-mesh) on 4 vCPUs (AMD EPYC), summing to 7.7 min.", "r²SCAN+U+rVV10 relaxation, 13 runs: from 12 s (11 atoms, 324 k-points, 4 steps) to 69 s (22 atoms, 72 k-points, spin-polarised, 11 steps) on 16 vCPUs (AMD EPYC), summing to 7.4 min.", "r²SCAN+U+rVV10 single point with band energies, 2 runs (22 atoms, 160 k-points, spin-polarised): 29 s (bands at 37 k-points) and 47 s (bands at 274 k-points) on 16 vCPUs (AMD EPYC).", "Together these used 7.1 vCPU-hours."]}}